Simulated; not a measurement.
{"formula": "SrEuMnO4", "space_group": "I4mm", "property": "relaxed structure and formation energy", "method": {"name": "r²SCAN+U (U = 1.7 eV on Mn)", "program": "dft", "known_error": "On oxides and halides with a U in our tests, it missed measured formation enthalpies by 0.03 eV per atom and volumes by 1% on average. Its competing phases and elements may have used any of our builds. Put on one zero, their energies agreed within 0.13 meV per atom in nine of ten, but about one magnetic run in fifty ended in another state."}, "notes": ["A learned potential took the relaxation's first steps, and DFT finished it. No distortion of lower symmetry was looked for, except any that an order of spins or orbitals brings, so the crystal may be unstable against one.", "The hull is built from a list of measured and predicted phases of these elements, in the same method. Most of those were relaxed by a learned potential and then loosely by DFT, which in a few left the potential's cell as it was.", "The energies of the metals with a U, and of O₂, F₂ and Cl₂, each have a shift that is fitted to measured formation enthalpies.", "The states at the Fermi level are averaged over about 0.1 eV.", "A label such as O1 counts that element's sites, in the structure's order.", "Our list of phases has no other structure of this formula, so none was compared.", "r²SCAN puts Eu's filled 4f levels too high, which narrows the gap of a compound of divalent Eu or closes it, and its volume can be 5% too small. It also binds trivalent Eu too weakly, by about 0.6 eV for each Eu atom beyond its usual error, in our test against measurement.", "r²SCAN+U can choose the wrong magnetic order, or give one to a crystal that really has none."], "caution": "Some of these results are doubtful; see the notes after them.", "values": {"formation_energy_eV_per_atom": -2.85, "energy_above_hull_meV_per_atom": 0, "band_gap_eV": 0.0, "states_at_fermi_level_per_eV_per_atom": 0.76, "unenhanced_sommerfeld_coefficient_mJ_per_K2_per_mol_of_atoms": 1.79, "density_g_per_cm3": 6.58, "volume_Å3_per_atom": 12.92, "magnetic_order": "ferrimagnetic", "kind_of_order_is_decided_in_this_method": false, "net_moment_μB_per_formula_unit": 3.0, "dimensions_of_bonding": 3, "is_polar": true, "nearest_neighbours_Å": {"Mn–O": 1.93, "Eu–O": 2.4, "Sr–O": 2.4}, "neighbours": {"Sr": "9 O (1 at 2.40, 4 at 2.64 and 4 at 2.74 Å)", "Eu": "9 O (1 at 2.40, 4 at 2.53 and 4 at 2.74 Å)", "Mn": "6 O (4 at 1.93, 1 at 1.95 and 1 at 1.98 Å) [MnO₆ octahedron]", "O1": "1 Mn at 1.98 Å, 1 Eu at 2.40 Å and 4 Sr at 2.74 Å", "O2": "1 Mn at 1.95 Å, 1 Sr at 2.40 Å and 4 Eu at 2.74 Å", "O3": "2 Mn at 1.93 Å (176° apart), 2 Eu at 2.53 Å and 2 Sr at 2.64 Å"}, "shortest_distances_of_other_pairs_Å": {"Eu–Mn": 3.22, "Sr–Mn": 3.23, "Sr–Eu": 3.45, "Sr–Sr": 3.85, "Eu–Eu": 3.85, "Mn–Mn": 3.85}, "lowest_mixture_of_other_formulas": [{"formula": "SrEu2Mn2O7", "space_group": "Cmcm", "share_of_atoms": 0.571, "formation_energy_eV_per_atom": -2.8, "structure_is_by_analogy": true}, {"formula": "Sr4Mn2O7", "space_group": "P2_1/c", "share_of_atoms": 0.309, "formation_energy_eV_per_atom": -2.769, "structure_is_by_analogy": true}, {"formula": "Eu2O3", "space_group": "Ia-3", "share_of_atoms": 0.119, "formation_energy_eV_per_atom": -3.226}], "energy_above_that_mixture_meV_per_atom": -8}, "structure": {"cell": {"a": 3.853, "c": 12.18}, "sites": [["Sr", "2a", 0, 0, 0], ["Eu", "2a", 0, 0, 0.2831], ["Mn", "2a", 0, 0, 0.6425], ["O", "2a", 0, 0, 0.4802], ["O", "2a", 0, 0, 0.8028], ["O", "4b", 0, 0.5, 0.1484]], "relaxed_in": "r²SCAN+U (U = 1.7 eV on Mn)", "before_relaxation": {"source": "a calculated one, made by putting other elements into a structure from the Materials Project or the Crystallography Open Database and relaxing it with the learned potential PET-OMat", "space_group": "I4mm", "cell": {"a": 3.904, "c": 12.303}, "sites": [["Sr", "2a", 0, 0, 0], ["Eu", "2a", 0, 0, 0.2842], ["Mn", "2a", 0, 0, 0.6421], ["O", "2a", 0, 0, 0.477], ["O", "2a", 0, 0, 0.8033], ["O", "4b", 0, 0.5, 0.1481]]}}, "notes_on_the_results": {"notes": ["Through its 9 O, Sr shares faces with 4 Sr, 1 Eu and 4 Mn, edges with 4 Eu, and corners with 4 Sr, 4 Eu and 1 Mn. Through its 9 O, Eu shares faces with 1 Sr, 4 Eu and 4 Mn, edges with 4 Sr, and corners with 4 Sr, 4 Eu and 1 Mn. Through its 6 O, Mn shares faces with 4 Sr and 4 Eu, and corners with 1 Sr, 1 Eu and 4 Mn (Mn–O–Mn 176°).", "The formation energy is relative to fcc Sr (ferromagnetic in r²SCAN, unlike the real metal; the moments lower that metal by about 8 meV per Sr atom), distorted bcc Eu (antiferromagnetic in r²SCAN), Mn's fitted energy and O₂'s fitted energy.", "The relaxed crystal is itself among the listed phases, one built by analogy with a form of SrLaMnO₄.", "Its Eu has a moment of about 6 μB, which marks it as trivalent, or nearly so. The real trivalent ion has no moment in its ground state, since its orbital moment, which is left out here, cancels its spin. r²SCAN+U also puts its one empty majority-spin 4f level at or just above the Fermi level, which closes any real gap or makes it far too narrow.", "The magnetic order is undecided, since the lowest states are too close to rank with confidence.", "The Mn ions lie on a symmetry axis and, by a rough count from the net moment, may have their d level partly filled. Uniform strains that split it led to no clearly lower state, but no run started from a Jahn–Teller distortion that alternates from ion to ion. So r²SCAN+U could have missed a gap that needs such a distortion, or an order of the orbitals or charges.", "Occupations of the d shells' natural orbitals, out of 1 for each spin, with U = 1.7 eV on Mn: Mn, majority 1.00, 0.99 × 2, 0.71, 0.55 and minority 0.26, 0.23, 0.11 × 2, 0.10.", "The electrons with a U may settle in several states, and this is the lowest that a search found in this cell.", "The crystal comes out as a metal with its U, which suits insulators: a U favours moments, and an order of charges or orbitals that would open a gap can be missed."]}, "run_times": {"relaxation_and_ground_state": ["r²SCAN+U single point, 23 runs (spin-polarised): from 4 s (7 atoms, 75 k-points, light settings) to 50 s (7 atoms, 972 k-points) on 4 vCPUs, summing to 6.4 min.", "r²SCAN+U single point, 4 runs (spin-polarised): from 11 s (14 atoms, 144 k-points, light settings) to 22 s (28 atoms, 128 k-points, light settings) on 16 vCPUs, summing to 60 s.", "r²SCAN+U search for the lowest filling of the orbitals, 2 runs (7 atoms, 32 k-points, spin-polarised, light settings): 14 to 43 s each on 4 vCPUs.", "r²SCAN+U relaxation, 3 runs (spin-polarised): from 9 s (7 atoms, 400 k-points, 6 steps) to 33 s (14 atoms, 486 k-points, 5 steps) on 16 vCPUs, summing to 52 s.", "r²SCAN+U single point with band energies (7 atoms, 972 k-points, bands at 210 k-points, spin-polarised): 16 s on 16 vCPUs (AMD EPYC).", "r²SCAN+U single point with band energies (7 atoms, 972 k-points, bands at 15 k-points, spin-polarised): 36 s on 4 vCPUs (Intel Xeon).", "Together these used 66 vCPU-minutes."]}}